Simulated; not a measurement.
{"formula": "Ba2SeS", "space_group": "R-3m", "property": "relaxed structure and formation energy", "method": {"name": "r²SCAN+rVV10", "program": "dft", "known_error": "On compounds with a large volume per atom in our tests, it missed measured formation enthalpies by 0.06 eV per atom and volumes by 1.7% on average. Its competing phases and elements may have used any of our builds. Put on one zero, their energies agreed within 0.13 meV per atom in nine of ten, but about one magnetic run in fifty ended in another state."}, "notes": ["A learned potential took the relaxation's first steps, and DFT finished it. No distortion of lower symmetry was looked for, except any that an order of spins or orbitals brings, so the crystal may be unstable against one.", "The hull is built from a list of measured and predicted phases of these elements, in the same method. Most of those were relaxed by a learned potential and then loosely by DFT, which in a few left the potential's cell as it was.", "The formation energy is relative to bcc Ba, trigonal Se and orthorhombic S₈.", "Our list of phases has no other structure of this formula, so none was compared.", "The gap in r²SCAN+rVV10 is typically 20 to 30% too narrow, by our tests."], "structure": {"cell": {"a": 4.595, "c": 22.526}, "sites": [["Ba", "6c", 0, 0, 0.2473], ["Se", "3a", 0, 0, 0], ["S", "3b", 0, 0, 0.5]], "relaxed_in": "r²SCAN+rVV10", "before_relaxation": {"source": "a calculated one from the Alexandria database", "space_group": "R-3m", "cell": {"a": 4.644, "c": 22.783}, "sites": [["Ba", "6c", 0, 0, 0.2473], ["Se", "3a", 0, 0, 0], ["S", "3b", 0, 0, 0.5]]}}, "values": {"formation_energy_eV_per_atom": -2.418, "energy_above_hull_meV_per_atom": 4, "cohesive_energy_eV_per_atom": 4.98, "band_gap_eV": 2.36, "gap_is_direct": false, "least_direct_gap_eV": 2.53, "density_g_per_cm3": 4.67, "volume_Å3_per_atom": 34.32, "magnetic_order": "none", "dimensions_of_bonding": 3, "is_polar": false, "nearest_neighbours_Å": {"Ba–S": 3.21, "Ba–Se": 3.29}, "neighbours": {"Ba": "3 S at 3.21 Å and 3 Se at 3.29 Å [BaS₃Se₃ octahedron]", "Se": "6 Ba at 3.29 Å", "S": "6 Ba at 3.21 Å"}, "lowest_mixture_of_other_formulas": [{"formula": "BaS", "space_group": "Fm-3m", "share_of_atoms": 0.5, "formation_energy_eV_per_atom": -2.448, "structure_is_from": "the Materials Project"}, {"formula": "BaSe", "space_group": "Fm-3m", "share_of_atoms": 0.5, "formation_energy_eV_per_atom": -2.395, "structure_is_from": "the Materials Project"}], "energy_above_that_mixture_meV_per_atom": 4}, "notes_on_the_results": {"notes": ["Through its 3 Se and 3 S, Ba shares edges with 12 Ba, and corners with 6 Ba (Ba–S/Se–Ba 180°).", "The relaxed crystal is itself among the listed phases, one from Alexandria.", "No moments survive from a start with parallel spins.", "The band gap is indirect, from Γ to the zone-boundary point k = (0, 0.5, 1). The least direct gap lies at the zone-boundary point k = (0, 0.5, 1). Here k is in the reciprocal axes of the conventional cell."]}, "run_times": {"relaxation_and_ground_state": ["The learned potential PET-MAD, first guess at the structure, which DFT may not use (4 atoms): 14 s on 4 vCPUs (AMD EPYC).", "r²SCAN+rVV10 single point, 2 runs (4 atoms): 8 s (64 k-points, spin-polarised) and 8 s (256 k-points) on 4 vCPUs (AMD EPYC).", "r²SCAN+rVV10 relaxation (4 atoms, 64 k-points, 5 steps): 8 s on 4 vCPUs (AMD EPYC).", "r²SCAN+rVV10 single point with band energies, 2 runs (4 atoms, 64 k-points): 6 s (bands at 48 k-points) and 6 s (bands at 9 k-points) on 4 vCPUs (AMD EPYC).", "Together these used 3.3 vCPU-minutes."]}}